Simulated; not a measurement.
{"formula": "Pd2AgAu", "space_group": "P4/mmm", "property": "Bader charges", "method": {"name": "r²SCAN, with Bader's analysis of the density", "program": "our DFT code", "known_error": "In our tests on over 100 crystals, our DFT code's and VASP's mean charges of an element differed by 0.01 e in the median, and by about 0.3 e at most, in perchlorates, where our DFT code's match a calculation with all the electrons."}, "notes": ["A Bader charge is not an oxidation state: in a salt it's usually smaller, and in an alloy it also counts how the atoms share the space.", "Our own script averages the atoms' charges, and gives any maximum of the density on a bond between two like atoms of a non-metal or metalloid to those atoms.", "Electrons between the atoms, as in an electride, count as an atom's unless the density has a maximum there.", "The values leave out spin–orbit coupling."], "structure": {"cell": {"a": 4.023, "c": 3.975}, "sites": [["Pd", "2e", 0, 0.5, 0.5], ["Ag", "1a", 0, 0, 0], ["Au", "1c", 0.5, 0.5, 0]], "relaxed_in": "r²SCAN", "starting_structure": "a calculated one from the Alexandria database"}, "values": {"mean_charges_e": {"Pd": -0.02, "Ag": 0.24, "Au": -0.2}, "mean_basin_volumes_Å3": {"Pd": 15.7, "Ag": 14.9, "Au": 17.9}}, "ground_state": {"method": "r²SCAN", "program": "our DFT code", "energy_above_hull_meV_per_atom": 8, "magnetic_order": "none"}, "notes_on_the_results": {"notes": ["The remaining notes are on the crystal's structure and ground state.", "The crystal lies 8 meV per atom above another structure of this formula, one built by analogy with a form of LiPd₂Au, in space group Imma."]}, "run_times": {"this_property": ["Our DFT code, r²SCAN single point with Bader charges (4 atoms, 3,168 k-points): 17 s on 4 vCPUs (AMD EPYC)."]}}